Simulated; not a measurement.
{"formula": "Y12Ni5Ga", "space_group": "Immm", "property": "relaxed structure and formation energy", "method": {"name": "r²SCAN", "program": "dft", "known_error": "On alloys and other crystals with few anions or none in our tests, it missed measured formation enthalpies by 0.05 eV per atom and volumes by 1.5% on average. Its competing phases and elements may have used any of our builds. Put on one zero, their energies agreed within 0.13 meV per atom in nine of ten, but about one magnetic run in fifty ended in another state."}, "notes": ["A learned potential took the relaxation's first steps, and DFT finished it. No distortion of lower symmetry was looked for, except any that an order of spins or orbitals brings, so the crystal may be unstable against one.", "The hull is built from a list of measured and predicted phases of these elements, in the same method. Most of those were relaxed by a learned potential and then loosely by DFT, which in a few left the potential's cell as it was.", "In our tests the cohesive energies of 22 transition metals missed by 0.4 eV per atom on average, and a compound carries its elements' errors in proportion.", "The states at the Fermi level are averaged over about 0.1 eV.", "A label such as Y1 counts that element's sites, in the structure's order.", "The formation energy is relative to hcp Y (ferromagnetic in r²SCAN, unlike the real metal; the moments lower that metal by about 40 meV per Y atom), ferromagnetic fcc Ni and α-Ga.", "Our list of phases has no other structure of this formula, so none was compared."], "structure": {"cell": {"a": 9.332, "b": 9.605, "c": 9.8}, "sites": [["Y", "8l", 0, 0.1901, 0.215], ["Y", "8m", 0.3033, 0, 0.326], ["Y", "8n", 0.2945, 0.1815, 0], ["Ni", "2a", 0, 0, 0], ["Ni", "4g", 0, 0.363, 0], ["Ni", "4j", 0.5, 0, 0.1238], ["Ga", "2c", 0.5, 0.5, 0]], "relaxed_in": "r²SCAN", "before_relaxation": {"source": "a calculated one from the Alexandria database", "space_group": "Immm", "cell": {"a": 9.362, "b": 9.577, "c": 9.852}, "sites": [["Y", "8l", 0, 0.1895, 0.2198], ["Y", "8m", 0.3029, 0, 0.3248], ["Y", "8n", 0.2906, 0.1814, 0], ["Ni", "2a", 0, 0, 0], ["Ni", "4g", 0, 0.3613, 0], ["Ni", "4j", 0.5, 0, 0.1231], ["Ga", "2c", 0.5, 0.5, 0]]}}, "values": {"formation_energy_eV_per_atom": -0.303, "energy_above_hull_meV_per_atom": 6, "cohesive_energy_eV_per_atom": 4.5, "band_gap_eV": 0.0, "states_at_fermi_level_per_eV_per_atom": 0.92, "unenhanced_sommerfeld_coefficient_mJ_per_K2_per_mol_of_atoms": 2.16, "density_g_per_cm3": 5.41, "volume_Å3_per_atom": 24.4, "magnetic_order": "none", "dimensions_of_bonding": 3, "is_polar": false, "nearest_neighbours_Å": {"Ni–Ni": 2.43, "Y–Ni": 2.68, "Y–Ga": 3.3}, "neighbours": {"Y1": "3 Ni (1 at 2.68, 1 at 2.79 and 1 at 3.37 Å, the nearest two 79° apart), 1 Ga at 3.34 Å and 9 Y at 3.46 to 3.65 Å", "Y2": "3 Ni (1 at 2.70 and 2 at 2.83 Å), 1 Ga at 3.30 Å and 10 Y at 3.41 to 3.67 Å", "Y3": "4 Ni (2 at 2.86 and 2 at 3.25 Å, the nearest two 50° apart), 9 Y at 3.46 to 3.64 Å and 1 Ga at 3.61 Å", "Ni1": "8 Y (4 at 2.79 and 4 at 3.25 Å)", "Ni2 and Ni3": "1 Ni at 2.43 to 2.63 Å and 8 Y (6 at 2.68 to 2.86 and 2 at 3.25 to 3.37 Å)", "Ga": "12 Y (4 at 3.30, 4 at 3.34 and 4 at 3.61 Å) [icosahedron]"}, "lowest_mixture_of_other_formulas": [{"formula": "Y3Ni", "space_group": "Pnma", "share_of_atoms": 0.611, "formation_energy_eV_per_atom": -0.206, "structure_is_from": "the Materials Project"}, {"formula": "YNi", "space_group": "Pnma", "share_of_atoms": 0.25, "formation_energy_eV_per_atom": -0.374, "structure_is_from": "the Materials Project"}, {"formula": "Y3Ga2", "space_group": "I4/mcm", "share_of_atoms": 0.139, "formation_energy_eV_per_atom": -0.653, "structure_is_from": "the Materials Project"}], "energy_above_that_mixture_meV_per_atom": 6}, "notes_on_the_results": {"notes": ["The relaxed crystal is itself among the listed phases, one from Alexandria.", "No lower state came from starting with parallel or opposed spins."]}, "run_times": {"relaxation_and_ground_state": ["The learned potential PET-OMat, first guess at the structure, which DFT may not use (18 atoms): 11 s on 4 vCPUs (AMD EPYC).", "r²SCAN single point, 2 runs (18 atoms): 22 s (72 k-points, light settings) and 73 s (3×3×3 k-mesh, spin-polarised) on 4 vCPUs (AMD EPYC).", "r²SCAN single point, 12 runs (18 atoms): from 12 s to 30 s (both of those: 72 k-points, spin-polarised, light settings) on 16 vCPUs (AMD EPYC), summing to 3.4 min.", "r²SCAN relaxation (18 atoms, 96 k-points, 5 steps): 30 s on 16 vCPUs (AMD EPYC).", "r²SCAN single point with band energies (18 atoms, 96 k-points, bands at 107 k-points): 21 s on 16 vCPUs (AMD EPYC).", "Together these used 75 vCPU-minutes."]}}